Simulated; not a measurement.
{"formula": "Sc4Ti2In3N3", "space_group": "C2/c", "property": "relaxed structure and formation energy", "method": {"name": "r²SCAN", "program": "dft", "known_error": "On compounds other than oxides and halides in our tests, it missed measured formation enthalpies by 0.06 eV per atom and volumes by 1.6% on average. Its competing phases and elements may have used any of our builds. Put on one zero, their energies agreed within 0.13 meV per atom in nine of ten, but about one magnetic run in fifty ended in another state."}, "notes": ["A learned potential took the relaxation's first steps, and DFT finished it. No distortion of lower symmetry was looked for, except any that an order of spins or orbitals brings, so the crystal may be unstable against one.", "The hull is built from a list of measured and predicted phases of these elements, in the same method. Most of those were relaxed by a learned potential and then loosely by DFT, which in a few left the potential's cell as it was.", "In our tests the cohesive energies of 22 transition metals missed by 0.4 eV per atom on average, and a compound carries its elements' errors in proportion.", "The states at the Fermi level are averaged over about 0.1 eV.", "A label such as Sc1 counts that element's sites, in the structure's order.", "Our list of phases has no other structure of this formula, so none was compared."], "values": {"formation_energy_eV_per_atom": -1.296, "energy_above_hull_meV_per_atom": 22, "cohesive_energy_eV_per_atom": 5.22, "band_gap_eV": 0.0, "states_at_fermi_level_per_eV_per_atom": 0.4, "unenhanced_sommerfeld_coefficient_mJ_per_K2_per_mol_of_atoms": 0.95, "density_g_per_cm3": 5.68, "volume_Å3_per_atom": 16.13, "magnetic_order": "none", "dimensions_of_bonding": 3, "is_polar": false, "nearest_neighbours_Å": {"Ti–N": 2.1, "Sc–N": 2.21, "In–In": 3.03}, "neighbours": {"Sc1 and Sc2": "3 N at 2.21 to 2.23 Å, 4 Ti at 2.93 to 3.24 Å, 5 Sc at 3.01 to 3.24 Å and 3 In at 3.08 to 3.09 Å", "Ti": "3 N (2 at 2.10 and 1 at 2.12 Å), 1 Ti at 2.83 Å, 8 Sc at 2.93 to 3.24 Å and 3 In (2 at 3.10 and 1 at 3.11 Å)", "In1 and In2": "6 In at 3.03 to 3.30 Å, 4 Sc at 3.08 to 3.09 Å and 2 Ti at 3.10 to 3.11 Å [anticuboctahedron]", "N1": "2 Ti at 2.12 Å and 4 Sc at 2.21 Å [NTi₂Sc₄ octahedron, angles 85 to 95°]", "N2": "2 Ti at 2.10 Å and 4 Sc (2 at 2.21 and 2 at 2.23 Å) [NTi₂Sc₄ octahedron, angles 85 to 97°]"}, "lowest_mixture_of_other_formulas": [{"formula": "Ti2InN", "space_group": "P6_3/mmc", "share_of_atoms": 0.333, "formation_energy_eV_per_atom": -1.21, "structure_is_from": "the Materials Project"}, {"formula": "Sc3InN", "space_group": "Pm-3m", "share_of_atoms": 0.278, "formation_energy_eV_per_atom": -1.271, "structure_is_from": "the Materials Project"}, {"formula": "ScN", "space_group": "Fm-3m", "share_of_atoms": 0.222, "formation_energy_eV_per_atom": -2.18, "structure_is_from": "the Materials Project"}, {"formula": "ScIn2", "space_group": "Cmmm", "share_of_atoms": 0.167, "formation_energy_eV_per_atom": -0.467, "structure_is_from": "the Materials Project"}], "energy_above_that_mixture_meV_per_atom": 22}, "structure": {"cell": {"a": 9.615, "b": 5.561, "c": 14.829, "beta": 102.53}, "sites": [["Sc", "8f", 0.1111, 0.0801, 0.0827], ["Sc", "8f", 0.2207, 0.085, 0.4173], ["Ti", "8f", 0.06, 0.4155, 0.9269], ["In", "4e", 0, 0.8978, 0.25], ["In", "8f", 0.1574, 0.4255, 0.2493], ["N", "4c", 0.25, 0.25, 0], ["N", "8f", 0.0805, 0.2584, 0.5001]], "relaxed_in": "r²SCAN", "before_relaxation": {"source": "a calculated one from the Open Quantum Materials Database", "space_group": "C2/c", "cell": {"a": 9.629, "b": 5.568, "c": 14.876, "beta": 102.54}, "sites": [["Sc", "8f", 0.1112, 0.0809, 0.0824], ["Sc", "8f", 0.221, 0.0847, 0.4176], ["Ti", "8f", 0.0596, 0.4158, 0.9269], ["In", "4e", 0, 0.899, 0.25], ["In", "8f", 0.1576, 0.4257, 0.2493], ["N", "4c", 0.25, 0.25, 0], ["N", "8f", 0.081, 0.2568, 0.5]]}}, "notes_on_the_results": {"notes": ["Through its 3 N, each Sc shares edges with 2 Sc and 1 Ti, and corners with 5 Sc (Sc–N–Sc 92 to 180°) and 4 Ti. Through its 3 N, Ti shares edges with 2 Sc and 1 Ti, and corners with 8 Sc and 1 Ti (Ti–N–Ti 180°). That count leaves out In.", "The formation energy is relative to hcp Sc (ferromagnetic in r²SCAN, unlike the real metal; the moments lower that metal by about 40 meV per Sc atom), ω-Ti (lower in r²SCAN than its usual form), tetragonal In and N₂ molecules.", "No lower state came from starting with parallel or opposed spins."]}, "run_times": {"relaxation_and_ground_state": ["The learned potential PET-MAD, first guess at the structure, which DFT may not use (24 atoms): 15 s on 4 vCPUs (AMD EPYC).", "r²SCAN single point (24 atoms, 24 k-points, spin-polarised): 35 s on 4 vCPUs (Intel Xeon).", "r²SCAN single point, 12 runs: from 12 s (24 atoms, 120 k-points, light settings) to 86 s (48 atoms, 48 k-points, spin-polarised, light settings) on 16 vCPUs, summing to 7.0 min.", "r²SCAN relaxation, 2 runs (24 atoms): 28 s (96 k-points, 6 steps) and 69 s (243 k-points, 4 steps) on 16 vCPUs (Intel Xeon).", "r²SCAN single point with band energies (24 atoms, 120 k-points, bands at 164 k-points): 63 s on 16 vCPUs (Intel Xeon).", "Together these used 2.6 vCPU-hours."]}}